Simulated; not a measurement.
{"film": "amorphous In–Zn oxide (In:Zn = 2:1)", "defect": "one H in an oxygen vacancy", "method": "Plane-wave PAW DFT in VASP 6.6.1, with the potentials In_d, Ga_d_GW, Zn, O and H, at 450 eV, in a periodic amorphous cell of about 72 metal atoms, made self-consistent at the one k-point (¼, ¼, ¼). Each run begins with a rough one in PBEsol, which in a charged cell gives a BRMIX warning, as it starts from neutral atoms. Every run is a single point at a structure that r²SCAN relaxed in our DFT code, in a cell that a learned potential had quenched. A defect's structure is a minimum from a search about one site. It needn't be the lowest there, nor its charge the stable one. The cell has one defect for about 100 O, and a uniform background cancels any charge. Its O are matched to the perfect film's by the least movement, which also names any vacant site, and a distance from the defect is from the nearest of that site and its H. r²SCAN and LAK are meta-GGAs, and HSE06 is a screened hybrid. A shift is a core electron's binding energy, as XPS sees it, less its element's mean in the perfect cell. An initial-state shift has no hole, and is that of the depth of r²SCAN's 1s level, for the metals too. A shift with the hole comes from the cost in total energy of taking an electron from one atom's O 1s, In 3d, Ga 2p or Zn 2p shell and out of the cell, while the valence electrons relax, without spin, and the atoms and the other core electrons are held. That cost less the 1s level's depth is set against its mean over eight O, or two atoms of that metal, drawn at random from the perfect cell, and the difference is added to the initial-state shift. A defect's cell is aligned with the perfect one on the levels of the half of the atoms that lie furthest from the defect. The atoms described are any hydroxyl's O, the nearest metal to any H on metal and, where electrons are trapped, the nearby metal or pair of metals whose spheres gain most s electrons in r²SCAN. Beside an H, those must also match the metals that hold the electrons in our DFT code. If that leaves no O or no metal, the most changed one is added, which is that within 4 Å whose 1s level the defect moves most, up or down. In, Ga and Zn count as bonded to O within 2.65, 2.35 and 2.5 Å, and to H within 2.45, 2.2 and 2.25, and H to O within 1.3.", "film's_making": "The film is modelled by 8 cubic, periodic and stoichiometric cells of 168 atoms, with no surface and no hydrogen of their own. A learned potential cooled each from a melt, at 30 K/ps from 1,900 to 700 K, at no pressure. Most compositions were cooled more slowly, but those like this one then tend to crystallise. r²SCAN relaxed the cells to zero pressure, though a cube keeps a shear stress of about 1 GPa, and aged them: it put a vacancy (neutral, and +2) or a proton at each O, or a hydride beside each metal atom, relaxed, undid that and relaxed again, and kept any form that was over 0.04 eV lower with no O–O or metal–metal bond. A wider search can still find lower ones. A sputtered or ALD film isn't made so, and its structure may differ.", "known_errors": "An initial-state shift can have the wrong sign beside a defect: in our first 450 or so defects, r²SCAN's hole added 0.4 to 1.0 eV at a hydroxyl, and took 0.3 to 1.0 eV from a metal with trapped electrons, 0.2 ± 0.1 from a hydride's metal and 0.1 ± 0.2 from an O beside a vacancy. Beside a charged defect that was alone, with no free carriers, the shifts would be roughly 0.2 eV higher for each positive charge and lower for each negative one, which can be 100% of them, and that isn't added. The few drawn atoms leave the zero of the shifts with a hole unsure by about 0.04 eV, or 8% of a shift of 0.5 eV. In five defects' cells, a cutoff of 600 eV or four k-points moved r²SCAN's shifts by at most 0.01 eV, or 2% of their mean size. Between gases, such shifts were within about 5% of those of PySCF with all electrons, though each metal had only two or three gases. No larger cell was tried, and no second code has repeated a film.", "lab_check": "Against hydroxyls' measured O 1s shifts in eight crystalline hydroxides and oxyhydroxides, r²SCAN's were 14% (0.16 eV) off on average, mostly too small, which passes our bar of 25%. LAK's and HSE06's were 12% off. In amorphous InGaZnO₄, ZnGa₂O₄ and ZnAl₂O₄, seven separations of O 1s from a metal's line, less the same in that metal's own oxide, were 92% (0.23 eV) off in r²SCAN, which misses that bar, though the sources themselves scatter by 0.1 to 0.3 eV. The shifts of metal–metal bonds in GaSe and InSe had the right sign and were 33% too small, but are too few for a test. No shift at a vacancy or a hydride was checked.", "series": "XPS shifts: single H atoms in oxygen vacancies in amorphous In–Zn oxide (In:Zn = 2:1)", "cell": {"name": "cell 6, site 77", "atoms_with_no_defect": "In48 Zn24 O96", "side_Å": 13.01, "film's_density_g/cm³": 6.48}, "charge": "+1", "hydrogen_is": "H on metal", "metals_about_the_vacant_site_in_the_perfect_film": "InZn2", "atoms_within_4_Å_of_the_defect_or_described_below,_by_their_numbers_in_this_cell,_xyz_in_Å": "the vacant site: 0.08 0.08 -0.35; H 167: 0.00 0.00 0.00; Zn 71: 0.37 -1.56 0.56; In 41: -1.04 1.63 -0.02; Zn 49: 2.06 0.59 -1.62; O 140: 0.61 0.66 -2.97; O 125: 2.11 -1.43 -1.66; O 147: -2.84 0.52 0.10; O 101: -1.14 -1.90 2.00; O 112: 2.60 1.81 -0.29; O 118: -1.90 1.74 -2.02; O 84: -0.13 0.61 3.19; O 130: 0.03 3.36 -0.28; O 99: 2.08 -2.33 1.01; In 36: -2.88 -0.26 -1.99; In 19: -2.94 -1.21 1.23; O 77: -0.15 -3.41 -0.11; In 28: 0.78 -1.46 -3.40; Zn 64: -0.38 2.35 -3.08; O 152: -2.87 -2.05 -0.80; O 113: -1.48 -1.51 -3.25; Zn 51: 1.69 3.19 0.72; O 76: -1.96 2.82 1.56; Zn 67: 1.87 -1.74 2.84; O 95: 2.95 0.02 2.51; In 27: -1.41 -3.19 -1.82", "about_this_form": ["A wider search in r²SCAN has since found a lower form at this site and charge."], "atoms": [{"line": "O 1s of atom 130", "is": "the most changed O within 4 Å", "neighbours_(and_how_many_O_each_metal_has)": "Zn at 1.94 Å (4 O), In at 2.05 Å (4 O), In at 2.10 Å (5 O)", "from_the_defect_Å": 3.28, "in_the_perfect_film": "Zn at 1.97 Å (4 O), In at 2.12 Å (5 O), In at 2.14 Å (5 O), Zn at 2.18 Å (4 O)", "moved_from_there_Å": 0.26, "initial-state_shift_in_r²SCAN_eV": -0.08, "of_which_the_change_from_the_perfect_film_eV": -0.22, "shift_with_the_hole_eV": {"r²SCAN": -0.18, "LAK": -0.19, "HSE06": -0.17}}, {"line": "Zn 2p of atom 71", "is": "the nearest metal to an H on metal", "neighbours": "O at 1.93, 2.04 and 2.11 Å; H at 1.70 Å; nearest metal Zn at 2.73 Å", "from_the_defect_Å": 1.7, "in_the_perfect_film": "O at 1.87, 1.98, 2.08 and 2.11 Å; nearest metal Zn at 2.71 Å", "moved_from_there_Å": 0.05, "initial-state_shift_in_r²SCAN_eV": 1.12, "of_which_the_change_from_the_perfect_film_eV": 0.87, "shift_with_the_hole_eV": {"r²SCAN": 0.84, "LAK": 0.87, "HSE06": 0.87}}], "other_atoms_within_4_Å": {"columns": "the atom (and its neighbours), its distance from the defect in Å, its initial-state shift in r²SCAN, and the change in that from the perfect film, in eV", "rows": ["In 41 (4 O and 1 H, was 5 O) 1.93 0.60 0.51", "Zn 49 (4 O, was 5 O) 2.41 -0.04 0.45", "O 140 (InZn3) 2.74 -0.13 0.17", "O 125 (In2Zn2) 2.85 0.11 0.16", "O 147 (In4) 2.89 0.41 0.18", "O 101 (InZn3) 2.98 0.61 0.10", "O 112 (InZn3) 3.06 -0.28 0.06", "O 118 (In3Zn) 3.07 0.16 -0.07", "O 84 (In2Zn) 3.25 -0.42 -0.02", "O 99 (In2Zn2) 3.28 -0.21 0.02", "In 36 (6 O, was 5 O) 3.40 0.43 0.01", "In 19 (5 O) 3.41 0.40 0.04", "O 77 (In2Zn2) 3.42 0.38 0.15", "In 28 (6 O) 3.48 0.22 0.07", "Zn 64 (4 O) 3.58 -0.22 0.04", "O 152 (In3Zn) 3.62 0.37 -0.02", "O 113 (In4) 3.65 0.24 0.01", "Zn 51 (4 O) 3.67 -0.45 -0.15", "O 76 (In4) 3.77 0.41 -0.16", "Zn 67 (4 O) 3.82 0.48 -0.06", "O 95 (In2Zn2) 3.88 -0.03 -0.06", "In 27 (5 O) 3.88 0.20 0.02"]}, "initial-state_shifts_in_r²SCAN_of_the_cell's_95_O": {"mean_change_from_the_perfect_film_of_the_14_within_4_Å_eV": 0.02, "greatest_eV": {"here": 0.72, "at_the_same_sites_in_the_perfect_film": 0.66}, "number_over_+0.8_eV": {"here": 0, "at_the_same_sites_in_the_perfect_film": 0}}, "rough_addition_to_the_shifts_beside_the_defect_if_it_were_alone,_with_no_background_or_free_carriers,_as_a_point_charge_in_the_film's_calculated_static_permittivity_eV": 0.18, "mean_seconds_for_one_hole_on_16_vCPUs,_with_the_last_two_starting_from_r²SCAN's_orbitals": {"the start in PBEsol": 262, "r²SCAN": 494, "LAK": 652, "HSE06": 2854}, "run_times": ["r²SCAN ground state, with core levels and field gradients, in VASP, 2 runs (168 atoms): 589 to 869 s each on 16 vCPUs (AMD EPYC, Intel Xeon).", "single points with a core hole in r²SCAN, then LAK, then HSE06, in VASP, 2 runs (168 atoms): 4,057 to 4,471 s each on 16 vCPUs (AMD EPYC).", "LAK ground state, with core levels and field gradients, in VASP (168 atoms): 929 s on 16 vCPUs (AMD EPYC).", "HSE06 ground state, with core levels and field gradients, in VASP (168 atoms): 1,624 s on 16 vCPUs (AMD EPYC)."]}